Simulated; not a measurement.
{"formula": "MnRhAs2", "space_group": "Pmc2_1", "property": "surface energy and work function", "of": {"face": "(0 1 0)", "terminations": ["As, with Rh at 0.72 Å beneath it as cut", "As, with Mn at 0.78 Å beneath it as cut"]}, "method": {"name": "r²SCAN on a slab", "program": "dft", "known_error": "In our r²SCAN tests on four faces of Fe and Ni, work functions were 0.25 to 1.0 eV too low, and Fe's mean surface energy matched measurement; other magnets' are untested."}, "notes": ["The slab was started in the crystal's magnetic order, and no other was tried at the face.", "The surface stress is rough: in our test on one face of a metal, it went from 0.8 to 1.9 N/m with the mesh and the thickness.", "The moments are sizes, for each element's outermost atoms, however deep those lie. Each is within a sphere whose radius is about 0.4 of its atom's shortest bond, so a change in that bond at the face changes the value by that alone.", "The cut breaks 9.7 Mn–As (2.49 to 2.61 Å), 9.7 Mn–Rh (3.12 Å) and 9.7 Rh–As (2.45 to 2.61 Å) bonds per nm², for the two new faces together.", "The slab's two sides differ, so its energy and stress are their means, and any pair of numbers is in the order of the terminations.", "The slab is bare and stoichiometric. A learned potential (PET-OMat) chose its cut and starting positions, from which r²SCAN relaxed it, with its middle held. A reconstruction may have been missed, and no other thickness was tried.", "The remaining notes are on the crystal's structure and ground state.", "r²SCAN can give a metal moments that are too large, or that the real one lacks, and can choose the wrong order."], "structure": {"cell": {"a": 3.623, "b": 6.198, "c": 5.664}, "sites": [["Mn", "2a", 0, 0.0422, 0], ["Rh", "2b", 0.5, 0.4526, 0.0107], ["As", "2a", 0, 0.3363, 0.2992], ["As", "2b", 0.5, 0.1674, 0.7104]], "relaxed_in": "r²SCAN", "starting_structure": "a calculated one from the Open Quantum Materials Database", "slab": {"atoms": 32, "thickness_A": 12.4, "surface_cell": {"a": 5.66, "b": 7.25, "gamma": 90.0}}}, "values": {"mean_surface_energy_J_per_m2": 0.86, "work_function_eV": [4.81, 4.89], "mean_tensile_surface_stress_averaged_over_directions_N_per_m": 1.0, "outer_atoms_move_out_from_slab_middle_A": [{"As": 0.0}, {"As": 0.11}], "moment_within_spheres_of_topmost_atoms_μB": [{"Mn": 3.4}, {"Mn": 3.69}], "their_moment_within_spheres_in_the_crystal_μB": [{"Mn": 3.35}, {"Mn": 3.35}]}, "ground_state": {"method": "r²SCAN", "program": "dft", "energy_above_hull_meV_per_atom": 74, "magnetic_order": "antiferromagnetic"}, "notes_on_the_results": {"notes": ["Relaxing doubles the face's cell."]}, "run_times": {"this_property": ["The learned potential PET-OMat, first guess at the structure, which DFT may not use (16 atoms): 8 s on 4 vCPUs (AMD EPYC).", "The learned potential PET-OMat, screening and relaxations of candidate slabs, 3 runs (at most 96 atoms): from 42 s (1 face) to 3.6 min (13 faces) on 16 vCPUs (AMD EPYC), summing to 5.2 min.", "r²SCAN relaxation in a fixed cell, 4 runs (spin-polarised, cell with vacuum): from 79 s (32 atoms, 30 k-points, 5 steps) to 4.5 min (48 atoms, 30 k-points, 5 steps) on 16 vCPUs (Intel Xeon), summing to 11 min.", "r²SCAN single point, 7 runs (spin-polarised): from 69 s (16 atoms, 900 k-points) to 3.7 min (48 atoms, 60 k-points, cell with vacuum) on 16 vCPUs, summing to 16 min.", "Together these used 8.6 vCPU-hours.", "These runs were for 4 cuts of its faces together."]}}